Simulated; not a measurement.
{"material": "Cu₃Au(111) on Mo₂N(100) (anti-anatase structure)", "family": "metal films on conducting carbides and nitrides", "design": {"metal": "Cu3Au(111)", "substrate": "Mo2N(100)"}, "interface": "Cu₃Au(111) on Mo₂N(100) (anti-anatase structure)", "metal_structure": "L1₂", "model": "A clean film on a clean face, at 0 K. It is strained to a common cell with at least six of its atoms to a layer, and never to a smaller one or a multiple of that, even where the two lattices match, so it usually meets the face at many different sites. The work of adhesion is the work to part them, or twice the metal's surface energy if that is less. The contact angle follows from it by the Young–Dupré equation.", "method": "r²SCAN+rVV10 with PAW at 450 eV, in the DFT code. The learned potential PET-MAD searched for the face's reconstruction and the film's placing, and DFT relaxed the lowest that it found, with the ceramic's lower half held and the film's outer layers rigid. There is no dipole correction. Each material's crystal and surface energy, and an insulator's band edges, were calculated once beforehand, and aren't among this design's timed runs.", "check_against_measurements": {"summary": "The work of adhesion was compared with published wetting, mostly read at second hand (Samsonov 1980, Xiao 1996, Nicholas 1998, Frage 2002, and others). Nearly all is of liquid drops, whose works were divided by 0.78, the median ratio of the liquids' measured tensions to the calculated surface energies. Only six pairs on these crystals were scored, too few for a verdict. Changes between Ag, Cu, Co and Ni on TiN were 0.89 J/m² off, against 1.68 for predicting none. The one change of substrate was 2.7 J/m² off, against a single doubtful angle for Co on ZrN, so the least change is supported only for a change of metal. On TiN and TiC, Ag, Cu, Co and Sn came out 0.5 to 1.2 J/m² too high. Pairs that reacted in the laboratory or were disputed were left out, though some are allowed here, such as Co on TiC. The angle was not scored, and the height is unchecked. Those six are all on the rock salt structure. Two that were found later, Cu on Mo₂C and Ag on Ti₂SnC, were missed by 0.1 and 0.2 J/m². The second was calculated to wet fully, so its value is just twice silver's surface energy. The other structures are unchecked, as are films of Sb, Bi and compounds.", "properties": {"work of adhesion": {"bar": "missed, with an error in a change of 1.30 J/m² where at most 0.45 was allowed, on 4 independent changes where 8 were needed", "least_change_taken_as_resolved": "1.5 J/m²"}}}, "known_limit": "The work to part is the strained film's, while the metal's surface energy is the unstrained one. The contact angle, the cap on the work of adhesion and any interface energy therefore mix the two, and may be biased where the strain changes the film's area by over 5%, as it does in this cell. The size of that bias wasn't calculated.", "warnings": ["The film is perfectly ordered, and none of its elements is let gather at a face. Its contact angle is only formal."], "work_of_adhesion_J_per_m2": 2.99, "work_to_part_J_per_m2": 2.99, "work_to_part_before_sides_relax_J_per_m2": 3.67, "work_to_part_by_PET_MAD_J_per_m2": 2.28, "given_back_as_sides_relax_J_per_m2": {"film": 0.35, "ceramic": 0.32}, "contact_angle_degrees": 33, "metal_surface_energy_J_per_m2": 1.63, "ceramic_surface_energy_mean_of_both_faces_J_per_m2": 2.39, "first_layer_above_highest_ceramic_atom_angstrom": 2.38, "first_layer_to_nearest_ceramic_atom": {"Au–Mo": {"least_angstrom": 2.74, "mean_angstrom": 2.78, "film_atoms": 3, "film_atoms_near_the_least": 3, "near_means_within_angstrom": 0.35}, "Au–N": {"least_angstrom": 2.96, "mean_angstrom": 3.26, "film_atoms": 3, "film_atoms_near_the_least": 2, "near_means_within_angstrom": 0.35}, "Cu–Mo": {"least_angstrom": 2.55, "mean_angstrom": 2.68, "film_atoms": 9, "film_atoms_near_the_least": 9, "near_means_within_angstrom": 0.35}, "Cu–N": {"least_angstrom": 2.64, "mean_angstrom": 3.15, "film_atoms": 9, "film_atoms_near_the_least": 3, "near_means_within_angstrom": 0.35}}, "in_the_top_angstrom_of_a_cell_of_the_bare_face": "2 N and 4 Mo", "area_angstrom2": 67.1, "film_principal_strains": [0.0026, -0.0666], "angle_as_laid_between_film_shortest_in_plane_bond_and_face_shortest_repeat_degrees": 31.8, "k_mesh": [4, 3, 1], "crystals": ["Mo₂N is indexed in I41/amd, with a = 4.248 Å, c = 7.903 Å, as DFT relaxed it. It started from the Crystallography Open Database's entry 1541975, which PET-MAD relaxed first.", "Cu₃Au is indexed in Pm-3m, with a = 3.716 Å, as DFT relaxed it. It started from the Crystallography Open Database's entry 9013496, which PET-MAD relaxed first."], "structure_relaxed_by_PET_MAD": {"cell_angstrom": [[-8.495, 0.0, 0.0], [-4.248, -7.903, 0.0], [0.0, 0.0, 26.632]], "elements": ["Mo", "Mo", "Mo", "Mo", "Mo", "Mo", "Mo", "Mo", "N", "N", "N", "N", "Mo", "Mo", "Mo", "Mo", "Mo", "Mo", "Mo", "Mo", "N", "N", "N", "N", "Mo", "Mo", "Mo", "Mo", "Mo", "Mo", "Mo", "Mo", "N", "N", "N", "N", "Mo", "Mo", "Mo", "Mo", "Mo", "Mo", "Mo", "Mo", "N", "N", "N", "N", "Cu", "Cu", "Cu", "Cu", "Cu", "Cu", "Cu", "Cu", "Cu", "Au", "Au", "Au", "Cu", "Cu", "Cu", "Cu", "Cu", "Cu", "Cu", "Cu", "Cu", "Au", "Au", "Au", "Cu", "Cu", "Cu", "Cu", "Cu", "Cu", "Cu", "Cu", "Cu", "Au", "Au", "Au", "Cu", "Cu", "Cu", "Cu", "Cu", "Cu", "Cu", "Cu", "Cu", "Au", "Au", "Au"], "positions_angstrom": [[-10.618, -7.889, 5.732], [-6.37, -7.889, 5.732], [-6.371, -3.764, 5.71], [-2.123, -3.764, 5.71], [-8.495, -5.934, 5.732], [-4.248, -5.934, 5.732], [-8.494, -2.157, 5.711], [-4.247, -2.157, 5.711], [-6.372, -5.799, 5.5], [-10.62, -5.799, 5.5], [-4.247, -0.123, 5.5], [-8.495, -0.123, 5.5], [-8.496, -4.062, 7.729], [-4.248, -4.062, 7.729], [-8.496, -7.793, 7.729], [-4.248, -7.793, 7.729], [-6.372, -1.866, 7.729], [-2.124, -1.866, 7.729], [-6.372, -6.038, 7.729], [-10.619, -6.038, 7.729], [-8.496, -1.976, 7.729], [-4.248, -1.976, 7.729], [-6.372, -3.952, 7.729], [-2.124, -3.952, 7.729], [-6.373, -0.192, 9.902], [-2.121, -0.198, 9.901], [-6.37, -3.875, 9.99], [-2.121, -3.874, 9.995], [-8.496, -5.727, 9.911], [-4.243, -5.742, 9.915], [-8.495, -2.069, 9.961], [-4.248, -2.055, 9.976], [-6.372, -5.998, 9.845], [-10.617, -5.995, 9.856], [-4.251, 0.071, 9.86], [-0.004, 0.057, 9.863], [-8.492, -4.093, 11.99], [-4.246, -4.09, 11.996], [-8.495, -7.814, 11.949], [-4.25, -7.801, 11.974], [-6.374, -1.779, 11.99], [-2.125, -1.776, 11.999], [-6.368, -5.966, 11.915], [-10.634, -5.963, 11.939], [-8.496, -1.995, 11.99], [-4.25, -1.987, 12.017], [-6.37, -3.889, 12.051], [-10.611, -3.884, 12.055], [-14.895, -7.647, 13.886], [-19.154, -10.135, 14.692], [-10.638, -4.882, 14.544], [-16.992, -8.813, 14.525], [-17.005, -3.476, 14.684], [-12.762, -6.076, 13.918], [-14.872, -10.033, 14.738], [-14.899, -4.748, 14.45], [-19.081, -7.659, 13.88], [-16.99, -6.107, 14.122], [-12.738, -8.676, 14.703], [-12.729, -3.529, 14.727], [-16.341, -4.907, 16.676], [-12.088, -7.463, 16.854], [-16.351, -10.098, 16.851], [-18.448, -6.179, 16.622], [-14.215, -8.785, 16.851], [-14.242, -3.559, 16.829], [-16.332, -7.464, 16.565], [-20.597, -10.105, 16.835], [-12.096, -4.893, 16.821], [-9.98, -3.564, 16.815], [-14.202, -6.199, 16.52], [-18.462, -8.755, 16.752], [-17.829, -7.478, 18.987], [-13.582, -10.113, 18.987], [-13.582, -4.844, 18.987], [-15.706, -6.161, 18.987], [-19.953, -8.795, 18.987], [-11.458, -3.526, 18.987], [-17.829, -4.844, 18.987], [-13.582, -7.478, 18.987], [-17.829, -10.112, 18.987], [-15.706, -8.795, 18.987], [-15.706, -3.526, 18.987], [-11.458, -6.161, 18.987], [-14.998, -7.478, 21.132], [-19.245, -10.113, 21.132], [-10.75, -4.844, 21.132], [-17.122, -8.795, 21.132], [-17.122, -3.526, 21.132], [-12.874, -6.161, 21.132], [-14.998, -10.112, 21.132], [-14.998, -4.844, 21.132], [-19.245, -7.478, 21.132], [-17.122, -6.161, 21.132], [-12.874, -8.795, 21.132], [-12.874, -3.526, 21.132]]}, "structure_relaxed_by_DFT": {"cell_angstrom": [[-8.495, 0.0, 0.0], [-4.248, -7.903, 0.0], [0.0, 0.0, 26.632]], "elements": ["Mo", "Mo", "Mo", "Mo", "Mo", "Mo", "Mo", "Mo", "N", "N", "N", "N", "Mo", "Mo", "Mo", "Mo", "Mo", "Mo", "Mo", "Mo", "N", "N", "N", "N", "Mo", "Mo", "Mo", "Mo", "Mo", "Mo", "Mo", "Mo", "N", "N", "N", "N", "Mo", "Mo", "Mo", "Mo", "Mo", "Mo", "Mo", "Mo", "N", "N", "N", "N", "Cu", "Cu", "Cu", "Cu", "Cu", "Cu", "Cu", "Cu", "Cu", "Au", "Au", "Au", "Cu", "Cu", "Cu", "Cu", "Cu", "Cu", "Cu", "Cu", "Cu", "Au", "Au", "Au", "Cu", "Cu", "Cu", "Cu", "Cu", "Cu", "Cu", "Cu", "Cu", "Au", "Au", "Au", "Cu", "Cu", "Cu", "Cu", "Cu", "Cu", "Cu", "Cu", "Cu", "Au", "Au", "Au"], "positions_angstrom": [[-10.618, -7.889, 5.732], [-6.37, -7.889, 5.732], [-6.371, -3.764, 5.71], [-2.123, -3.764, 5.71], [-8.495, -5.934, 5.732], [-4.248, -5.934, 5.732], [-8.494, -2.157, 5.711], [-4.247, -2.157, 5.711], [-6.372, -5.799, 5.5], [-10.62, -5.799, 5.5], [-4.247, -0.123, 5.5], [-8.495, -0.123, 5.5], [-8.496, -4.062, 7.729], [-4.248, -4.062, 7.729], [-8.496, -7.793, 7.729], [-4.248, -7.793, 7.729], [-6.372, -1.866, 7.729], [-2.124, -1.866, 7.729], [-6.372, -6.038, 7.729], [-10.619, -6.038, 7.729], [-8.496, -1.976, 7.729], [-4.248, -1.976, 7.729], [-6.372, -3.952, 7.729], [-2.124, -3.952, 7.729], [-6.374, -0.165, 9.898], [-2.125, -0.166, 9.895], [-6.373, -3.856, 9.935], [-2.122, -3.856, 9.944], [-8.498, -5.743, 9.896], [-4.245, -5.757, 9.895], [-8.494, -2.067, 9.927], [-4.247, -2.053, 9.936], [-6.371, -5.959, 9.878], [-10.618, -5.959, 9.883], [-4.251, 0.05, 9.883], [-0.002, 0.035, 9.878], [-8.492, -4.072, 11.981], [-4.246, -4.078, 11.968], [-8.493, -7.821, 11.96], [-4.25, -7.811, 11.971], [-6.372, -1.819, 11.982], [-2.13, -1.814, 11.988], [-6.36, -5.995, 11.951], [-10.635, -5.982, 11.968], [-8.498, -1.99, 11.967], [-4.251, -1.989, 11.986], [-6.368, -3.91, 11.992], [-10.616, -3.903, 12.004], [-14.893, -7.678, 13.864], [-19.144, -10.158, 14.645], [-10.663, -4.984, 14.595], [-16.98, -8.816, 14.535], [-17.002, -3.517, 14.641], [-12.777, -6.089, 13.871], [-14.865, -10.07, 14.67], [-14.892, -4.803, 14.479], [-19.08, -7.69, 13.855], [-16.99, -6.118, 14.11], [-12.734, -8.705, 14.676], [-12.721, -3.556, 14.67], [-16.346, -4.905, 16.672], [-12.083, -7.458, 16.797], [-16.359, -10.109, 16.795], [-18.435, -6.188, 16.663], [-14.226, -8.793, 16.798], [-14.24, -3.556, 16.787], [-16.339, -7.466, 16.566], [-20.602, -10.112, 16.793], [-12.104, -4.884, 16.792], [-9.984, -3.561, 16.767], [-14.21, -6.208, 16.56], [-18.471, -8.766, 16.716], [-17.829, -7.49, 18.933], [-13.581, -10.124, 18.933], [-13.581, -4.855, 18.933], [-15.705, -6.172, 18.933], [-19.953, -8.807, 18.933], [-11.457, -3.538, 18.933], [-17.829, -4.855, 18.933], [-13.581, -7.49, 18.933], [-17.829, -10.124, 18.933], [-15.705, -8.807, 18.933], [-15.705, -3.538, 18.933], [-11.457, -6.172, 18.933], [-14.997, -7.49, 21.078], [-19.245, -10.124, 21.078], [-10.749, -4.855, 21.078], [-17.121, -8.807, 21.078], [-17.121, -3.538, 21.078], [-12.873, -6.172, 21.078], [-14.997, -10.124, 21.078], [-14.997, -4.855, 21.078], [-19.245, -7.49, 21.078], [-17.121, -6.172, 21.078], [-12.873, -8.807, 21.078], [-12.873, -3.538, 21.078]]}, "run_times": ["search of a film's placings with PET-MAD (96 atoms): 90 s on 16 vCPUs (AMD EPYC).", "r²SCAN+rVV10 relaxation of a slab, 5 runs (48 to 96 atoms): 107 to 691 s each on 16 vCPUs (AMD EPYC, Intel Xeon)."]}